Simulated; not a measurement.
{"formula": "Sc6Sn2O", "space_group": "Fm-3m", "property": "magnetic moments under pressure", "method": {"name": "r²SCAN, from cells of slightly less and more volume with the shape and atoms relaxed, at 0 K", "program": "dft", "known_error": "In our tests of r²SCAN on three strongly magnetic metals, the net moment's fall with pressure was within 12% of the measured one in two of them, but three times too small in YFe₂, and in 29 crystals whose d ln m/d ln V was 1 or more, another meta-GGA found no magnetic order in half, and typically differed by a factor of two in the rest."}, "notes": ["The values leave out spin–orbit coupling.", "The remaining notes are on the crystal's structure and ground state.", "r²SCAN can give a metal moments that are too large, or that the real one lacks, and can choose the wrong order."], "caution": "The crystal's structure or ground state is in some doubt; see the notes after the results.", "structure": {"cell": {"a": 8.956}, "sites": [["Sc", "24e", 0.2514, 0, 0], ["Sn", "8c", 0.25, 0.25, 0.25], ["O", "4a", 0, 0, 0]], "relaxed_in": "r²SCAN", "starting_structure": "a calculated one from the Alexandria database"}, "values": {"log_moment_slope_with_log_volume": 0.54, "hydrostatic_bulk_modulus_GPa": 85.3}, "ground_state": {"method": "r²SCAN", "program": "dft", "energy_above_hull_meV_per_atom": 47, "magnetic_order": "ferromagnetic"}, "notes_on_the_results": {"notes": ["With 2% less and more volume (steps of 0.02 in ln V), and the shape and atoms relaxed, in the same magnetic order, the pressure changes by +1.78 and −1.64 GPa, which is a bulk modulus of 85.3 GPa.", "The integral of the spin density's size, which is 0.54 μB per atom, changes by −1.03% when squeezed and by +1.15% when stretched, so d ln m/d ln V is 0.54. The net moment changes by −0.044 and +0.049 μB per formula unit.", "The remaining notes are on the crystal's structure and ground state.", "Another structure of this formula, one from Alexandria in space group P-3m1, lies 41 meV per atom below the crystal."]}, "run_times": {"this_property": ["r²SCAN relaxation in a fixed cell, 3 runs (9 atoms, 8×8×8 k-mesh, spin-polarised, 3 steps): 11 to 15 s each on 16 vCPUs (AMD EPYC), summing to 40 s."]}}